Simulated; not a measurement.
{"formula": "Rb2Tm2NpS6", "space_group": "C2/m", "property": "Bader charges", "method": {"name": "r²SCAN+rVV10, with Bader's analysis of the density", "program": "Our DFT code (and our DFT code for the ground state's spin–orbit coupling)", "known_error": "In our tests on ten compounds of lanthanides with 4f in the core, our DFT code's charge on the lanthanide was 0.03 to 0.08 e higher than VASP's, and no other element's differed by more."}, "notes": ["A Bader charge is not an oxidation state: in a salt it's usually smaller, and in an alloy it also counts how the atoms share the space.", "Our own script averages the atoms' charges, and gives any maximum of the density on a bond between two like atoms of a non-metal or metalloid to those atoms.", "The values leave out spin–orbit coupling.", "The remaining notes are on the crystal's structure and ground state.", "Tm is calculated as trivalent, with its 4f electrons held in the core, so their moment and levels are left out. Its PAW file is pslibrary's, regenerated with an added f projector that was set by agreement with VASP.", "Tm's empty 4f level may really lie below the conduction band, and narrow the gap.", "A partly filled 5f shell has several states in r²SCAN, and a calculation can end in one that is up to 0.1 eV per atom above the lowest, with another gap and another ranking of the magnetic orders.", "The ground state's moments on neptunium are the spins alone, without the orbital moments that spin–orbit coupling brings. The real moments on neptunium, and their order, may be quite different, or they may vanish.", "r²SCAN puts the filled 5f levels of neptunium too high and the empty ones too low, so the real gap may be much wider than r²SCAN's.", "With spin–orbit coupling a gap in r²SCAN+rVV10 is usually too narrow, so it needn't be nearer the real one than the gap without.", "r²SCAN+rVV10 can choose the wrong magnetic order, or give one to a crystal that really has none."], "values": {"mean_charges_e": {"Rb": 0.83, "Tm": 1.98, "Np": 2.05, "S": -1.28}, "mean_basin_volumes_Å3": {"Rb": 28.3, "Tm": 14.4, "Np": 19.0, "S": 32.8}}, "structure": {"cell": {"a": 6.842, "b": 11.863, "c": 8.086, "beta": 106.58}, "sites": [["Rb", "4g", 0, 0.1679, 0], ["Tm", "4h", 0, 0.3336, 0.5], ["Np", "2c", 0, 0, 0.5], ["S", "4i", 0.2694, 0, 0.3125], ["S", "8j", 0.2291, 0.1669, 0.6874]], "relaxed_in": "r²SCAN+rVV10", "starting_structure": "a calculated one from the Alexandria database"}, "ground_state": {"method": "r²SCAN+rVV10", "program": "Our DFT code, and our DFT code for spin–orbit coupling", "energy_above_hull_meV_per_atom": 0, "magnetic_order_without_4f_moments": "antiferromagnetic"}, "notes_on_the_results": {"notes": ["The basins leave out 4% of the cell, where the density is under 0.001 electrons per bohr³.", "The remaining notes are on the crystal's structure and ground state.", "The earlier builds can't add it with PAW files that hold 4f electrons in the core. The runs started from the ground state's moments, but not from its filling of the f orbitals, and may have ended in another. The two runs' gaps are 1.45 eV with the coupling and 1.60 eV without it, and the gap that is given adds that change to the ground state's own. The run with the coupling was started afresh, and also from the state without it. The starts ended within 0.1 meV per atom of each other, and the first is given. The spins' common axis was held where it started, and another may be lower in energy."]}, "run_times": {"this_property": ["Our DFT code, r²SCAN+rVV10 single point with Bader charges (22 atoms, 80 k-points, spin-polarised): 6.4 min on 16 vCPUs (Intel Xeon)."]}}